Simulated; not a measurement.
{"formula": "SrZnF4", "space_group": "I4_1/a", "property": "point defect", "of": {"defect": "O on F's site"}, "method": {"name": "HSE06 supercell at one k-point, with the atoms held where r²SCAN left them after a search in PBEsol, and corrected for its size", "program": "VASP 6.6.1, with our DFT code for the band gap and the permittivities, and pydefect 0.10.1 for the correction"}, "notes": ["Charges from +3 to −1 were calculated, in a supercell of 60 atoms whose images lie 10.4 Å apart. There, at one mean-value k-point, away from Γ, VASP relaxed 19 defect structures with PBEsol, and then, with r²SCAN, the best at each charge that the defect held. A relaxation stops, often at its first step in the second functional, once it is predicted to gain under 4 meV more in the first or 8 meV in the second, and that gain is counted. One that runs out of steps may have up to 50 meV left. The size correction (after Kumagai and Oba) uses a static permittivity of 8.0 to 11.6 by axis.", "Each charge's spin was chosen at a k-point that splits degenerate levels, and in PBEsol unless another came close there, so a higher one may be the true one. Only the nearest neighbours are listed, so longer bonds may be left out.", "The remaining notes are on the crystal's structure and ground state.", "The gap of a halide in r²SCAN is typically 25 to 35% too narrow, by our tests."], "caution": "Some of these results are doubtful; see the notes after them.", "values": {"host_band_gap_eV": 7.6, "stable_charges": [2, 1, 0, -1], "transition_levels": [{"charges": "+2/+1", "above_valence_band_eV": 1.2, "below_conduction_band_eV": 6.41}, {"charges": "+1/0", "above_valence_band_eV": 1.74, "below_conduction_band_eV": 5.86}, {"charges": "0/-1", "above_valence_band_eV": 3.64, "below_conduction_band_eV": 3.96}]}, "structure": {"origin_choice": 2, "cell": {"a": 5.445, "c": 11.635}, "sites": [["Sr", "4a", 0, 0.25, 0.125], ["Zn", "4b", 0, 0.25, 0.625], ["F", "16f", 0.1638, -0.0036, 0.7103]], "relaxed_in": "r²SCAN", "starting_structure": "a measured one from the Crystallography Open Database"}, "ground_state": {"method": "r²SCAN", "program": "our DFT code", "energy_above_hull_meV_per_atom": 17, "magnetic_order": "none"}, "notes_on_the_results": {"notes": ["VASP then ran HSE06 on four of the defect's structures and on the perfect cell, with the atoms held. Those are the states that were stable in r²SCAN or might become so, and the hybrid hasn't tested any other charge. The valence-band top is the perfect cell's highest level, moved by r²SCAN's step from its k-point to the true top, and the gap of 7.6 eV is HSE06's by our DFT code.", "As the Fermi level rises through the gap, the defect's charge goes from +2 to +1, then 0, then −1. (+2/+1) lies 1.20 eV above the valence-band top and 6.41 eV below the conduction-band bottom. (+1/0) lies 1.74 eV above the valence-band top and 5.86 eV below the conduction-band bottom. (0/−1) lies 3.64 eV above the valence-band top and 3.96 eV below the conduction-band bottom.", "Counting from the valence-band top, the study from r²SCAN's energies, in the same gap, has (+2/+1) at 1.08 eV; (+1/0) at 1.78 eV; (0/−1) at 3.52 eV.", "At a charge of −1, it has 2 Zn at 1.87 to 1.98 Å and 2 Sr at 2.48 Å, where F had 1 Zn at 1.92 Å and 2 Sr at 2.48 to 2.50 Å, and lies 0.5 Å off the site. At a charge of 0, with one unpaired electron and 95% of the atoms' spin on one O, it has 1 Zn at 1.89 Å and 2 Sr at 2.54 to 2.58 Å, where F had 1 Zn at 1.92 Å and 2 Sr at 2.48 to 2.50 Å. At a charge of +1, with two unpaired electrons and 87% of the atoms' spin on one O, it has 1 Zn at 2.05 Å, 1 F at 2.20 Å and 1 Sr at 2.75 Å, where F had 1 Zn at 1.92 Å and 2 Sr at 2.48 to 2.50 Å (of which 1 Sr is now 3.11 Å away), and lies 0.6 Å off the site. At a charge of +2, with one unpaired electron and 83% of the atoms' spin on one O, it has 1 F at 1.40 Å, where F had 1 Zn at 1.92 Å and 2 Sr at 2.48 to 2.50 Å (of which 2 Sr are now 2.86 to 3.47 Å away and 1 Zn is now 2.22 Å away), and lies 1.0 Å off the site, and one F atom has moved 0.8 Å towards the defect's site.", "At a charge of +2, HSE06 leaves a force of 1.6 eV/Å, net of any in the perfect cell, on an atom, so that state might gain up to some tenths of an eV by relaxing.", "At a charge of +3 at least one starting structure didn't settle, or rearranged the whole cell, and is left out.", "In the study in r²SCAN, the last hole at a charge of +2 is bound hardly more deeply, if at all, than one that traps itself in the perfect crystal, which gains 1.53 eV with its self-interaction avoided. So it may belong or pass to the host, and that charge may not be stable. HSE06 often makes so wide a gap too narrow, by a few tenths of an eV or, in the widest, by over 2 eV, so levels may lie further from one edge or both than is given, and one just inside the true gap may be missed.", "Another form of this crystal is 2 meV per atom lower, so this one may be unstable to a distortion that this supercell can't hold."], "on_the_method": {"known_error": "Only two deep acceptors' levels were checked, which were 0.06 and 0.13 eV deeper than measured."}}, "run_times": {"this_property": ["Our DFT code, r²SCAN single point (12 atoms, 75 k-points): 8 s on 4 vCPUs (AMD EPYC).", "Our DFT code, HSE06 single point with band energies (12 atoms, 32 k-points, bands at 1 k-point): 25 s on 16 vCPUs (AMD EPYC).", "Our DFT code, r²SCAN single point with band energies (12 atoms, 128 k-points, bands at 4 k-points): 9 s on 4 vCPUs (AMD EPYC).", "Our DFT code, r²SCAN DFPT Γ-point phonons, permittivity and Born charges with their ground state (12 atoms, 75 k-points, further k-points of its own for the field's response): 16 s on 16 vCPUs (AMD EPYC).", "pydefect, finite-size charge corrections, 24 runs: 1 to 3 s each on 4 vCPUs, summing to 52 s.", "Its runs, timed or not, include those on the perfect crystal, and the semilocal search for the defect's structures."]}}